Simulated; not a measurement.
{"formula": "Ca4CrCo2C5", "space_group": "C2/m", "property": "electric field gradients and quadrupole couplings", "method": {"name": "r²SCAN", "program": "dft", "known_error": "In our tests on 74 crystals, none a known magnet or with a U, 83 quadrupole couplings lay typically 10% from the measured ones, but small ones can be far off, and in four salts with nearly degenerate d orbitals Fe's Mössbauer splittings were mostly 1.6 to 3 times too large."}, "notes": ["The gradients are for atoms at rest. Vzz is the tensor's principal value of largest size. A coupling is the size of eQVzz/h, for the isotope's tabulated quadrupole moment Q (Stone, IAEA, INDC(NDS)-0833, 2021). A site's number counts its element's sites in the structure's order.", "The gradients are those of the magnetic state, whose order, uneven filling of the orbitals or slight distortion can give a site a gradient or an asymmetry that the structure's symmetry forbids. Where it makes a site's atoms differ, the largest is given. An NQR line leaves out the hyperfine field of that order, which would split it.", "The remaining notes are on the crystal's structure and ground state.", "r²SCAN puts the magnetic metals Cr, Fe and Co too low in energy beside many of their compounds, so one that has been made can seem unstable, most of all where that element is among its competing phases.", "r²SCAN can give a metal moments that are too large, or that the real one lacks, and can choose the wrong order."], "caution": "Some of these results are doubtful; see the notes after them.", "structure": {"cell": {"a": 11.077, "b": 3.885, "c": 9.767, "beta": 112.49}, "sites": [["Ca", "4i", 0.1017, 0, 0.3984], ["Ca", "4i", 0.2482, 0, 0.8322], ["Cr", "2a", 0, 0, 0], ["Co", "4i", 0.4592, 0, 0.1619], ["C", "2b", 0, 0.5, 0], ["C", "4i", 0.3271, 0, 0.3884], ["C", "4i", 0.3979, 0, 0.3087]], "relaxed_in": "r²SCAN", "starting_structure": "a calculated one, made by putting other elements into a structure from the Materials Project or the Crystallography Open Database and relaxing it with the learned potential PET-OMat"}, "values": {"sites": {"Ca1": {"Vzz_1e21_V_per_m2": 2.15, "asymmetry": 0.8, "isotope": "43Ca", "quadrupole_coupling_size_MHz": 2.12, "highest_NQR_line_MHz": 0.423}, "Ca2": {"Vzz_1e21_V_per_m2": -2.63, "asymmetry": 0.41, "isotope": "43Ca", "quadrupole_coupling_size_MHz": 2.59, "highest_NQR_line_MHz": 0.546}, "Cr": {"Vzz_1e21_V_per_m2": -12.3, "asymmetry": 0.9, "isotope": "53Cr", "quadrupole_coupling_size_MHz": 44.6, "highest_NQR_line_MHz": 25.1}, "Co": {"Vzz_1e21_V_per_m2": -8.11, "asymmetry": 0.03, "Vzz_axis": "towards a neighbouring C", "isotope": "59Co", "quadrupole_coupling_size_MHz": 82.3, "highest_NQR_line_MHz": 17.6}, "C1": {"Vzz_1e21_V_per_m2": 3.34, "asymmetry": 0.47}, "C2": {"Vzz_1e21_V_per_m2": -4.55, "asymmetry": 0.14}, "C3": {"Vzz_1e21_V_per_m2": -5.48, "asymmetry": 0.02}}}, "ground_state": {"method": "r²SCAN", "program": "dft", "energy_above_hull_meV_per_atom": 108, "magnetic_order": "antiferromagnetic", "kind_of_order_is_decided_in_this_method": false}, "notes_on_the_results": {"notes": ["By Löwdin's projections, Co's d orbitals hold 7.92 electrons, and dxy + dx²−y² − (dxz + dyz)/2 − dz² is +0.55, with z along the axis of Vzz. These counts move charge from anions to cations, so they compare only between sites with like neighbours, and to about 0.03 electron. A positive imbalance makes Vzz more positive, but uneven p orbitals, which aren't counted, often outweigh it.", "At Ca1, Ca2, Cr, C1, C2 and C3, a coarser mesh of k-points may change the gradient by up to a quarter, or by 0.04 × 10²¹ V/m² where it is small.", "Where the asymmetry is near 1, Vzz's sign and axis say little.", "The remaining notes are on the crystal's structure and ground state.", "The magnetic order is undecided, since the lowest states are too close to rank with confidence."]}, "run_times": {"this_property": ["r²SCAN single point with electric field gradients, 2 runs (24 atoms, spin-polarised): 2.5 min (300 k-points) and 3.8 min (540 k-points) on 16 vCPUs (AMD EPYC).", "r²SCAN single point (24 atoms, 300 k-points, spin-polarised): 3.2 min on 16 vCPUs (AMD EPYC).", "Together these used 2.5 vCPU-hours."]}}